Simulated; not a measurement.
{"formula": "BaCaGa4", "space_group": "Immm", "property": "plasma frequency and Fermi velocity", "method": {"name": "r²SCAN", "program": "The DFT code and BoltzTraP2 26.3.1", "known_error": "In our tests on 28 metals, its plasma frequencies missed the measured ones by 13% in the median and were mostly too high, most of all in the magnets Fe and FeSn, at 1.7 and 2.6 times the measured."}, "notes": ["BoltzTraP2 interpolated the bands from 561 irreducible k-points. The sums over the Fermi surface are at 300 K, without spin–orbit coupling. The plasma frequency is Drude's, unscreened. All electrons are taken to have one mean free path λ, which isn't calculated. Correlations that make electrons heavier are left out."], "values": {"plasma_frequency_eV": 3.4, "rms_fermi_velocity_1e5_m_per_s": 5.27, "resistivity_times_mean_free_path_1e-16_ohm_m2": 24.5, "lowest_plasma_frequency_eV": 2.31, "highest_plasma_frequency_eV": 4.03, "resistivity_times_mean_free_path_along_best_axis_1e-16_ohm_m2": 18.1, "resistivity_times_mean_free_path_along_worst_axis_1e-16_ohm_m2": 41.8}, "structure": {"cell": {"a": 4.314, "b": 7.507, "c": 9.692}, "sites": [["Ba", "2a", 0, 0, 0], ["Ca", "2c", 0.5, 0.5, 0], ["Ga", "8l", 0, 0.3342, 0.247]], "relaxed_in": "r²SCAN", "starting_structure": "a calculated one from the Alexandria database"}, "ground_state": {"method": "r²SCAN", "program": "dft", "energy_above_hull_meV_per_atom": 47, "magnetic_order": "none"}, "notes_on_the_results": {"notes": ["The plasma frequency is 4.03 eV along a, 3.62 along b and 2.31 along c, with a root mean square of 3.40. On their own k-mesh, these sums have 0.42 states per eV and atom at the Fermi level.", "The resistivity times λ is 18.1 × 10⁻¹⁶ Ω m² along a, 23.1 along b and 41.8 along c, with a harmonic mean of 24.5."]}, "run_times": {"this_property": ["r²SCAN single point with band energies (6 atoms, 288 k-points, bands at 98 k-points): 20 s on 4 vCPUs (AMD EPYC).", "r²SCAN single point with band energies, 4 runs (6 atoms, 288 k-points): from 9 s (bands at 244 k-points) to 13 s (bands at 320 k-points) on 16 vCPUs, summing to 45 s.", "BoltzTraP2, band interpolation and Boltzmann transport, 3 runs (6 atoms, 4 bands): from 4 s (98 irreducible k-points) to 9 s (561 irreducible k-points) on 4 vCPUs (Intel Xeon), summing to 19 s.", "Together these used 15 vCPU-minutes."]}}